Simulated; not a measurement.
{"formula": "TmPt2", "space_group": "Fd-3m", "property": "relaxed structure and ground state", "method": {"name": "optB86b-vdW", "program": "VASP 6.6.1", "in_general": "The crystal is relaxed with density functional theory in VASP, a plane-wave PAW code, using optB86b-vdW, a nonlocal van der Waals functional, with spin. DFT starts from a learned potential's guess (PET-MAD or PET-OMat) where that lies near the starting structure, and from the starting structure too where the guess goes far. A few collinear magnetic orders are tried wherever a moment survives, and the relaxation keeps the starting symmetry unless such an order lowers it. All this is at 0 K, for perfectly ordered crystals, without zero-point energy, spin–orbit coupling or a Hubbard U. VASP gives the energies, forces and stresses, and our own optimiser moves the atoms and the cell, with the stress corrected for the finite cutoff.", "caveats": ["Holding 4f in the core can leave false steps in formation energy against La and Lu, which keep it in the valence. We haven't measured them in optB86b-vdW. A frozen 4f shell overstates the lanthanides' contraction. In our r²SCAN tests against measured cells, insulators' volumes were typically 2% too large with Pr or Nd and 1 to 2% too small with Dy to Tm, against 0.5% too large with Y, La or Lu.", "Our PAW files hold the 4f electrons of Tm in the core, as those of a trivalent ion, so its 4f moments and levels are left out unless a method treats that shell by name."]}, "notes": ["Tm is calculated as trivalent, with its 4f electrons held in the core, so their moment and levels are left out.", "Holding 4f in the core can leave false steps in formation energy against La and Lu, which keep it in the valence. We haven't measured them in optB86b-vdW. A frozen 4f shell overstates the lanthanides' contraction. In our r²SCAN tests against measured cells, insulators' volumes were typically 2% too large with Pr or Nd and 1 to 2% too small with Dy to Tm, against 0.5% too large with Y, La or Lu."], "values": {"volume_Å3_per_atom": 18.23, "density_g_per_cm3": 16.98, "formation_energy_eV_per_atom": -1.121, "band_gap_eV": 0.0, "magnetic_order_without_4f_moments": "none"}, "structure": {"origin_choice": 2, "cell": {"a": 7.592}, "sites": [["Tm", "8a", 0.125, 0.125, 0.125], ["Pt", "16d", 0.5, 0.5, 0.5]], "relaxed_in": "optB86b-vdW", "starting_structure": "a measured one from the Crystallography Open Database", "before_relaxation": {"space_group": "Fd-3m", "origin_choice": 2, "cell": {"a": 7.556}, "sites": [["Tm", "8a", 0.125, 0.125, 0.125], ["Pt", "16d", 0.5, 0.5, 0.5]]}}, "measured": ["Measured at an unlisted temperature: a = 7.556 Å (Moriarty et al., Acta Crystallographica 21, 840, 1966; COD 2310232). The relaxed volume is 1.4% larger."], "notes_on_the_results": {"notes": ["Relaxed TmPt₂: space group Fd-3m, 6 atoms in the primitive cell, 18.23 Å³ per atom, 16.98 g/cm³", "Neighbours: Tm has 12 Pt at 3.15 Å and 4 Tm at 3.29 Å. Pt has 6 Pt at 2.68 Å and 6 Tm at 3.15 Å [icosahedron].", "Formation energy: −1.121 eV per atom, from hcp Tm (space group P6_3/mmc) and fcc Pt (space group Fm-3m).", "Magnetism: no moments. No lower state came from starting with parallel spins. Tm's 4f moment is left out, since its 4f electrons are held in the core.", "Band gap (optB86b-vdW): none, so it is a metal. The density of states at the Fermi level, averaged over about 0.1 eV, is 0.61 per eV per atom."]}, "run_times": {"this_calculation": ["VASP, optB86b-vdW single point, 4 runs (6 atoms): from 20 s (6×6×6 k-mesh, light settings) to 38 s (6×6×6 k-mesh, spin-polarised, light settings) on 16 vCPUs, summing to 1.8 min.", "The learned potential PET-OMat, finite-difference Hessian to precondition DFT's relaxation (6 atoms): 11 s on 4 vCPUs (AMD EPYC).", "VASP, optB86b-vdW relaxation (6 atoms, 6×6×6 k-mesh, 3 steps): 63 s on 16 vCPUs (AMD EPYC).", "VASP, optB86b-vdW single point with band energies (6 atoms, 432 k-points, bands at 45 k-points): 40 s on 16 vCPUs (Intel Xeon).", "Together these used 57 vCPU-minutes."]}}